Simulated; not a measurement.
{"formula": "MgZnO2", "space_group": "Pmc2_1", "property": "lattice thermal conductivity", "of": {"temperature_K": 300}, "method": {"name": "the phonons' Boltzmann equation with three-phonon, four-phonon and isotope scattering, and wave-like tunnelling between branches, on forces from r²SCAN", "program": "The DFT code, phono3py 4.13 and FourPhonon 1.3, with our own scripts for the force constants", "known_error": "In our test of r²SCAN near 300 K on 44 crystals that are bonded in three dimensions, it lay typically 13% above single crystals' measured values and 50% above polycrystals', and one in ten was off by a factor of 2."}, "notes": ["The conductivity is the ordered model's. Scattering by disorder is left out, so the disordered alloy's may be several times lower, above all where it mixes unlike masses.", "The conductivity is a mean over directions, for the perfect lattice as it is at 0 K, whether or not that survives to this temperature.", "The force constants were fitted to the forces in 178 randomly displaced supercells, with Born charges found by perturbation theory with r²SCAN.", "The strongest bonds set the cubic forces' share, which says little of a loosely held atom.", "The carriers' medians are weighted by the heat that each mode carries, and that of the free path needn't be the product of the other two. These medians follow whichever modes still carry the heat, so more scattering can raise them.", "Branches are counted from the lowest at each wavevector.", "The phonons' mesh has 1,215 wavevectors, and a listed mode's share of the heat is that of all its equivalent wavevectors together. The modes nearest Γ also stand for the longer waves that the mesh misses, so their shares, and those of the lowest frequencies, depend on the mesh.", "Tunnelling between branches is in the conductivity, and is left out of the shares of the heat and of the medians. Tunnelling isn't calculated again for any figure in grains, with one isotope or without four-phonon scattering.", "The grains' walls are taken to scatter every phonon.", "Wavevectors q are in the reciprocal axes of the conventional cell.", "The remaining notes are on the crystal's structure and ground state.", "The gap in r²SCAN is typically 20 to 30% too narrow, by our tests."], "values": {"conductivity_W_per_m_K": 33, "conductivity_by_axis_W_per_m_K": {"a": 38, "b": 28, "c": 32}, "isotopically_pure_conductivity_W_per_m_K": 35, "conductivity_in_100_nm_grains_W_per_m_K": 16, "lattice_thermal_diffusivity_mm2_per_s": 12, "isochoric_heat_capacity_MJ_per_m3_K": 2.68, "heat_carriers": {"median_free_path_nm": 110, "median_speed_km_per_s": 3.2, "median_lifetime_ps": 32, "percent_of_heat_capacity_that_carries_half_the_heat": 1.5}, "frequency_below_which_heat_is_carried_cm-1": {"50%": 77, "90%": 209}, "percent_of_heat_by_frequency_cm-1": {"0 to 50": 26, "50 to 100": 37, "100 to 150": 18, "150 to 200": 7, "200 to 250": 5, "250 to 300": 3, "over 300": 3}, "percent_of_heat_by_branch": {"1": 26, "2": 27, "3": 22, "4": 5, "5": 3, "6": 3, "7 to 24": 15}, "modes_that_carry_the_most_heat": [{"branch": 3, "at": "q = (1/15, 0, 0)", "equivalent_wavevectors": 2, "frequency_cm-1": 47, "speed_km_per_s": 6.7, "lifetime_ps": 130, "percent_of_heat": 2.4}, {"branch": 3, "at": "q = (0, 1/9, 0)", "equivalent_wavevectors": 2, "frequency_cm-1": 44, "speed_km_per_s": 6.7, "lifetime_ps": 140, "percent_of_heat": 2.3}, {"branch": 3, "at": "q = (0, 1/9, 1/9)", "equivalent_wavevectors": 4, "frequency_cm-1": 65, "speed_km_per_s": 6.5, "lifetime_ps": 71, "percent_of_heat": 2.1}, {"branch": 3, "at": "q = (1/15, 1/9, 1/9)", "equivalent_wavevectors": 8, "frequency_cm-1": 80, "speed_km_per_s": 6.4, "lifetime_ps": 37, "percent_of_heat": 1.9}, {"branch": 3, "at": "q = (1/15, 1/9, 0)", "equivalent_wavevectors": 4, "frequency_cm-1": 64, "speed_km_per_s": 6.5, "lifetime_ps": 63, "percent_of_heat": 1.8}, {"branch": 3, "at": "q = (1/15, 0, 1/9)", "equivalent_wavevectors": 4, "frequency_cm-1": 65, "speed_km_per_s": 6.4, "lifetime_ps": 61, "percent_of_heat": 1.8}, {"branch": 2, "at": "q = (1/15, 1/9, 1/9)", "equivalent_wavevectors": 8, "frequency_cm-1": 40, "speed_km_per_s": 3.3, "lifetime_ps": 130, "percent_of_heat": 1.8}, {"branch": 3, "at": "q = (0, 0, 1/9)", "equivalent_wavevectors": 2, "frequency_cm-1": 51, "speed_km_per_s": 7.0, "lifetime_ps": 74, "percent_of_heat": 1.6}], "heat_capacity_weighted_anharmonic_linewidth_percent_of_frequency": 0.83, "cubic_forces_at_classical_thermal_displacements_percent_of_harmonic": 21, "four_phonon_percent_of_heat_carrying_phonons_scattering": 6, "tunnelling_percent_of_conductivity": 1}, "structure": {"cell": {"a": 3.265, "b": 5.614, "c": 5.153}, "sites": [["Mg", "2a", 0, 0.1706, 0], ["Zn", "2b", 0.5, 0.3329, 0.5002], ["O", "2a", 0, 0.1638, 0.6163], ["O", "2b", 0.5, 0.3324, 0.1146]], "relaxed_in": "r²SCAN", "starting_structure": "an ordered model of a disordered alloy, made by putting other elements into a structure from the Materials Project or the Crystallography Open Database and relaxing it with the learned potential PET-OMat"}, "ground_state": {"method": "r²SCAN", "program": "dft", "energy_above_hull_meV_per_atom": 51, "magnetic_order": "none"}, "notes_on_the_results": {"notes": ["The conductivity would be 6% higher without four-phonon scattering, and 2% lower in the relaxation-time approximation.", "Our own correction for the longest sound waves, which phono3py's mesh samples poorly, gives 12% of the conductivity.", "A separate calculation of its harmonic spectrum, by frozen waves, found no imaginary mode at its own wavevectors."]}, "run_times": {"this_property": ["Drawing of randomly displaced supercells: 1 s on 4 vCPUs (AMD EPYC).", "r²SCAN single point, 182 runs: from 5 s (24 atoms, 2×2×2 k-mesh) to 22 s (40 atoms, 12 k-points) on 4 vCPUs, summing to 34 min.", "r²SCAN DFPT permittivity and Born charges with their ground state (8 atoms, 160 k-points, further k-points of its own for the field's response): 12 s on 16 vCPUs (AMD EPYC).", "phono3py and FourPhonon, phonon Boltzmann transport with three-phonon scattering and randomly sampled four-phonon processes, after a fit of force constants to given forces (8 atoms, 1,215 three-phonon q-points): 3.7 min on 16 vCPUs (Intel Xeon).", "Together these used 3.3 vCPU-hours."]}}